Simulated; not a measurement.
{"formula": "BaZrO3", "space_group": "Pm-3m", "property": "point defect", "of": {"defect": "Al on Zr's site"}, "method": {"name": "r²SCAN supercell at one k-point, searched from several starting structures in PBEsol, relaxed in VASP, given its energies by single points in our DFT code, corrected for its size, and set against HSE06's band edges", "program": "VASP 6.6.1 for the supercells' structures, with our DFT code for their energies, our DFT code for the band edges and the permittivity, and pydefect 0.10.1 for the correction", "known_error": "Twenty-four acceptors' levels were 0.26 eV from measured ones on average, and mostly too deep, and localised holes were up to 0.8 eV too deep; formation energies were 0.5 eV off for Schottky and Frenkel pairs, nearly all in halides, and a like calculation of neutral oxygen vacancies was 0.8 eV off. All those tests but the oxygen vacancies' had VASP's energies for the supercells, and not our DFT code's. The cells weren't relaxed again in our DFT code, which would usually change the energies only slightly. A capture's relaxation and emission peak are more sensitive to that."}, "notes": ["The remaining notes are on the crystal's structure and ground state.", "The gap in r²SCAN is typically 20 to 30% too narrow, by our tests."], "structure": {"cell": {"a": 4.205}, "sites": [["Ba", "1a", 0, 0, 0], ["Zr", "1b", 0.5, 0.5, 0.5], ["O", "3c", 0, 0.5, 0.5]], "relaxed_in": "r²SCAN", "starting_structure": "a measured one from the Crystallography Open Database"}, "values": {"host_band_gap_eV": 4.69, "stable_charges": null, "transition_levels": [{"charges": "+2/+1", "above_valence_band_eV": null, "below_conduction_band_eV": null}, {"charges": "+1/0", "above_valence_band_eV": null, "below_conduction_band_eV": null}, {"charges": "0/-1", "above_valence_band_eV": null, "below_conduction_band_eV": null}], "formation_energy_with_fermi_level_at_valence_band_top_eV": {"+3": null, "+2": null, "+1": null, "0": 1.83, "-1": 2.76}, "formation_energy_with_fermi_level_in_mid_gap_eV": 0.42, "growth_for_these_energies": {"favours_the_defect": "most", "chemical_potentials_from_elements_at_0_K_eV": {"Al": -7.15, "Zr": -10.06}, "in_equilibrium_with": ["O₂ gas at 1000 K and 1 bar", "solid Ba₄Zr₃O₁₀ from Alexandria", "solid Ba₃Al₄O₉ (structure by analogy)"]}, "unpaired_electrons": {"+2": null, "+1": null, "0": 1, "-1": 0}, "capture_of_a_carrier": {"charge_before": 0, "captures": "electron", "zero_phonon_line_eV": 3.76, "relaxation_energy_eV": 1.18, "mean_phonon_energy_meV": 51, "huang_rhys_factor": 23.2, "classical_barrier_to_nonradiative_capture_eV": 1.41, "emission_peak_if_radiative_eV": 2.58, "emission_width_at_300_K_eV": 0.66}}, "ground_state": {"method": "r²SCAN", "program": "our DFT code", "energy_above_hull_meV_per_atom": 0, "magnetic_order": "none"}, "notes_on_the_results": {"notes": ["Charges from +3 to −1 were calculated, in a supercell of 60 atoms whose images lie 10.3 Å apart. There, at one mean-value k-point, away from Γ, VASP relaxed 14 defect structures with PBEsol, and then, with r²SCAN, the best at each charge that the defect held. A relaxation stops, often at its first step in the second functional, once it is predicted to gain under 4 meV more in the first or 8 meV in the second, and that gain is counted. One that runs out of steps may have up to 50 meV left. The size correction (after Kumagai and Oba) uses a static permittivity of 54.", "Aligned by the mean electrostatic potential, HSE06's valence-band top lies 0.72 eV below r²SCAN's, and its conduction-band bottom 0.28 eV above r²SCAN's, whose gap is 3.68 eV with the supercell's settings. Unless it is said below, a deep level stays put while those edges move, so its depth changes by that edge's shift.", "The formation energies and levels are from single points in our DFT code with r²SCAN, at the same k-point, on the structures that VASP relaxed: the perfect cell's and the defect's at charges of +3, +2, +1, 0 and −1, and also as the trapped hole distorts it. The elements' energies are our DFT code's too, as the chemical potentials are. The structures, the spins, the orbitals that decide which states count and the relaxation that follows a capture are VASP's. So are r²SCAN's own gap and band edges above, and the energy by which the perfect crystal traps a carrier, which therefore compares only roughly with the energies here.", "The level (+1/0) isn't settled, since if the localised hole comes out too deep, it comes out too near the valence band. At the level (0/−1) the hole is localised on a single O (one with 1 Al, 4 Ba and 1 Zr neighbours). Its energy is taken from the orbital that it empties, in the distorted cell with that orbital filled, since r²SCAN would spread it out, and moves with the valence-band top from r²SCAN to HSE06.", "At a charge of −1, it has 6 O at 2.02 Å, where Zr had 6 O at 2.10 Å. At a charge of +1, it has 6 O at 1.84 to 2.06 Å, where Zr had 6 O at 2.10 Å, and lies 0.3 Å off the site, and 2 O atoms have moved 0.7 Å towards the defect's site. At a charge of +2, with one unpaired electron and 60% of the atoms' spin on four O, it has 6 O at 1.82 to 2.01 Å, where Zr had 6 O at 2.10 Å, and lies 0.3 Å off the site, and 2 O atoms have moved 0.7 to 0.8 Å towards the defect's site. At a charge of 0 the defect has the localised hole. 67% of its orbital is on one O, with 18% in all on two more O nearby. The first O's bond to Al, of 2.01 Å, shortens by 0.06 Å, its bond to Zr, of 2.12 Å, lengthens by 0.30 Å, and its 4 bonds to Ba, of 2.91 Å, lengthen by 0.06 Å.", "At a charge of 0 the defect can capture an electron from the conduction-band bottom, which frees 3.76 eV. The atoms then move, by 2.6 amu^½ Å in mass-weighted distance, and give 1.18 eV to phonons, so the emission peaks at 2.58 eV. Of that relaxation, 0.43 eV is the correction for the cell's size, mostly for the ions' polarisation beyond it. The motion and its forces are only those within the cell. By the forces that set off that motion, the phonons' mean energy is 51 meV, and so the Huang–Rhys factor is 23. That makes the band 0.58 eV wide at half its height in the cold, and 0.66 eV at 300 K. The two states' parabolas cross 1.4 eV up, which is the classical barrier to capture without light. Any error in HSE06's gap passes into these energies. Stiff modes rule the phonons' mean energy, so the Huang–Rhys factor is a lower bound. In our tests in GaN, this method's emission peaks were 0.15 to 0.9 eV too low.", "By this method a hole also traps itself in the perfect crystal, by 0.35 eV, so no more than the rest of its depth binds it to the defect.", "O₂ is taken as no richer than at 1000 K and 1 bar, and all else is at 0 K. With the Fermi level less than 1.93 eV below the conduction-band bottom its energy is below zero, so it would form until it had pushed the Fermi level back.", "At a charge of +3, where it isn't stable, the last carriers may be the band's own, which only so small a cell holds near the defect. The charges +1 and 0 are stable by 0.04 eV at most, which is within this method's error, so they may not all be stable. This Al has no valence electron left to give once the defect's charge is −1, so at +1 the further holes are on the host's atoms, some of which may have formed a new bond. Only the nearest neighbours are listed, so longer bonds may be left out. HSE06 often makes so wide a gap too narrow, by a few tenths of an eV or, in the widest, by over 2 eV, so levels may lie further from one edge or both than is given, and one just inside the true gap may be missed. The edges' error also passes into the formation energies of charged states, and of those with a shallow or localised carrier.", "With two or more holes, this defect may have a lower structure than the search found, since two O atoms can then bond, and not every pair was tried. So the values that this is likeliest to change aren't given, and the others are for the structures that were found."]}, "run_times": {"this_property": ["Our DFT code, r²SCAN single point, 8 runs: from 2 s (5 atoms, 128 k-points) to 2.4 min (60 atoms, 1 k-point, spin-polarised) on 4 vCPUs, summing to 7.5 min.", "Our DFT code, HSE06 single point with band energies (5 atoms, 5×5×5 k-mesh, bands at 1 k-point): 8 s on 16 vCPUs (AMD EPYC).", "Our DFT code, r²SCAN single point with band energies, 2 runs (5 atoms, 256 k-points): 4 s (bands at 4 k-points) and 9 s (bands at 22 k-points) on 4 vCPUs.", "Our DFT code, r²SCAN DFPT Γ-point phonons, permittivity and Born charges with their ground state (5 atoms, 128 k-points, 128-point k-mesh for the density and further k-points of its own for the field's response): 17 s on 4 vCPUs (AMD EPYC).", "pydefect, finite-size charge corrections, 22 runs: 2 to 3 s each on 4 vCPUs, summing to 51 s.", "Its runs, timed or not, include those on the perfect crystal, and any on an element, but not those behind its hull of competing phases."]}}